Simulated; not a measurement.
{"formula": "Cu6Au12Ge", "space_group": "R-3", "property": "Mössbauer parameters", "of": {"nucleus": "197Au"}, "method": {"name": "r²SCAN", "program": "dft", "known_error": "Those of linear gold(I) were 11 to 38% too small, and those of square-planar gold(III) up to 1.9 mm/s off, most of all where the measured one is near zero."}, "notes": ["Spin–orbit coupling is left out, which can move the gradients at and beside Au. In our tests it moved some heavy elements' by next to nothing, and Bi's in Bi₂Se₃ by over half.", "Where the asymmetry is near 1, the signs and Vzz's axis say little."], "structure": {"cell": {"a": 12.307, "c": 6.868}, "sites": [["Cu", "18f", 0.0319, 0.2828, 0.3299], ["Au", "18f", 0.0025, 0.1389, 0.6614], ["Au", "18f", 0.0624, 0.5571, 0.6715], ["Ge", "3a", 0, 0, 0]], "relaxed_in": "r²SCAN", "starting_structure": "a calculated one from the Alexandria database"}, "values": {"sites": {"Au1": {"isomer_shift_mm_per_s": null, "quadrupole_splitting_mm_per_s": 1.06, "Vzz_1e21_V_per_m2": 8.95, "asymmetry": 0.84, "Vzz_axis": "at 41° to its shortest bond (to Cu)"}, "Au2": {"isomer_shift_mm_per_s": null, "quadrupole_splitting_mm_per_s": -0.9, "Vzz_1e21_V_per_m2": -7.95, "asymmetry": 0.66, "Vzz_axis": "at 50° to its shortest bond (to Cu)"}}}, "ground_state": {"method": "r²SCAN", "program": "dft", "energy_above_hull_meV_per_atom": 62, "magnetic_order": "none"}, "notes_on_the_results": {"notes": ["The parameters are for atoms at rest. Velocities are for the γ ray of 77.3 keV. The splitting has the sign of eQVzz, for the ground level's tabulated quadrupole moment Q of +547 mb (Stone, IAEA, INDC(NDS)-0833, 2021). A site's number counts its element's sites in the structure's order.", "At Au1 the isomer shift comes out as +0.64 mm/s.", "At Au2 the isomer shift comes out as +0.84 mm/s.", "By Löwdin's projections in the DFT code, Au1's d orbitals hold 9.74 electrons, and dxy + dx²−y² − (dxz + dyz)/2 − dz² is 0.00, with z along the axis of Vzz; Au2's d orbitals hold 9.75 electrons, and dxy + dx²−y² − (dxz + dyz)/2 − dz² is +0.01, with z along the axis of Vzz. These counts move charge from anions to cations, so they compare only between sites with like neighbours, and to about 0.03 electron. A positive imbalance makes Vzz more positive, but uneven p orbitals, which aren't counted, often outweigh it.", "The isomer shift is against a source in Pt, from the density at the nucleus by a straight line that is fitted to the measured shifts of 12 sites. It misses those by nearly a fifth of their range, so the shift isn't given as a value."]}, "run_times": {"this_property": ["r²SCAN single point with electric field gradients (19 atoms, 756 k-points): 46 s on 16 vCPUs (Intel Xeon).", "r²SCAN single point with electric field gradients on a coarser k-mesh as a check (19 atoms, 7×7×7 k-mesh): 3.3 min on 4 vCPUs (Intel Xeon).", "r²SCAN single point (19 atoms, 320 k-points): 37 s on 16 vCPUs (Intel Xeon).", "Together these used 35 vCPU-minutes."]}}